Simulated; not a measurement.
{"formula": "Si3N4", "space_group": "P6_3/m", "property": "a dopant's or impurity's charge states, levels and formation energy", "of": {"defect": "Rh on Si's site"}, "series": ["Guests on Si's site in Si3N4 (P6_3/m)", "Rh on Si's site in different crystals"], "results": {"r²SCAN": {"method": {"name": "r²SCAN supercell at one k-point, searched from several starting structures in PBEsol, corrected for its size, and set against HSE06's band edges, with the energies of the states that are stable or nearly so from a larger supercell of 168 atoms", "program": "VASP 6.6.1 for the supercells and the alignment of the band edges, and our DFT code for the host's permittivities, gap in HSE06 and competing phases, with our own scripts for the search, the relaxations and the size correction", "known_error": "As it's run here, against 33 measured levels of 4d and 5d metals on a site (21 in Si or Ge), this method was 0.18 eV off on average, or 14% of the gap (35% at worst), and mostly too high, where guessing mid-gap is 26% off. Any that it didn't find in the gap (5) count as at its edge. That passed our mark. The tests of the method as it's run here weren't blind: the calculation, and our rules for which values count, were refined after results on those cases had been seen, though nothing was fitted to them. Formation energies were checked only for 8 interstitial 3d metals in Si, and were 0.43 eV (16%) from measured ones on average, and mostly too low.", "formation_energies": "They are VASP's, all lowered by 0.05 eV, which is our DFT code's difference from it on single points at a charge of −1, each with its own elements. That is because VASP's PAW files here are lighter. At a charge of −5 the shifted energy still lies about 0.10 eV above our DFT code's."}, "values": {"host_band_gap_in_HSE06_eV": 5.77, "stable_charges": [1, 0, -1, -2, -4, -5], "further_charges_may_be_stable": true, "transition_levels": [{"charges": "+1/0", "above_valence_band_eV": 1.4, "below_conduction_band_eV": 4.37}, {"charges": "0/-1", "above_valence_band_eV": 2.42, "below_conduction_band_eV": 3.34}, {"charges": "-1/-2", "above_valence_band_eV": 3.56, "below_conduction_band_eV": 2.21}, {"charges": "-2/-4", "above_valence_band_eV": 4.71, "below_conduction_band_eV": 1.06}, {"charges": "-4/-5", "above_valence_band_eV": 5.52, "below_conduction_band_eV": 0.25}], "formation_energy_with_fermi_level_at_valence_band_top_eV": {"+2": 4.95, "+1": 4.89, "0": 6.29, "-1": 8.71, "-2": 12.27, "-3": 17.04, "-4": 21.68, "-5": 27.2}, "formation_energy_with_fermi_level_in_mid_gap_eV": 5.83, "growth_for_these_energies": {"favours_the_defect": "most", "chemical_potentials_from_elements_at_0_K_eV": {"Rh": -0.36, "Si": -1.6}, "in_equilibrium_with": ["N₂ gas at 1000 K and 1 bar", "solid Rh₃Si₂ from the Materials Project"]}, "unpaired_electrons": {"+1": 0, "0": 1, "-1": 2, "-2": 3, "-4": 1, "-5": 0}, "capture_of_a_carrier": {"charge_before": 0, "captures": "electron", "zero_phonon_line_eV": 3.34, "relaxation_energy_eV": 0.64, "mean_phonon_energy_meV": 102, "huang_rhys_factor": 6.3, "classical_barrier_to_nonradiative_capture_eV": 2.85, "emission_peak_if_radiative_eV": 2.7, "emission_width_at_300_K_eV": 0.61}}, "bader_charges": {"method": "Bader's partition of r²SCAN's density in our DFT code, on VASP's structures and spins, in units of e. They are usually much smaller than formal charges.", "by_the_cell's_charge": {"+1": {"guest": 1.31, "atom_that_it_replaces": 3.22, "nearest_neighbours": [{"element": "N", "count": 4, "mean_charge": -1.81, "in_the_perfect_crystal": -2.41}]}, "0": {"guest": 1.19, "atom_that_it_replaces": 3.22, "nearest_neighbours": [{"element": "N", "count": 4, "mean_charge": -1.95, "in_the_perfect_crystal": -2.41}]}, "−1": {"guest": 1.04, "atom_that_it_replaces": 3.22, "nearest_neighbours": [{"element": "N", "count": 4, "mean_charge": -2.08, "in_the_perfect_crystal": -2.41}]}, "−2": {"guest": 0.85, "atom_that_it_replaces": 3.22, "nearest_neighbours": [{"element": "N", "count": 4, "mean_charge": -2.2, "in_the_perfect_crystal": -2.41}]}, "−4": {"guest": -0.14, "atom_that_it_replaces": 3.22, "nearest_neighbours": [{"element": "Si", "count": 2, "mean_charge": 3.02, "in_the_perfect_crystal": 3.22}, {"element": "N", "count": 4, "mean_charge": -2.24, "in_the_perfect_crystal": -2.41}]}, "−5": {"guest": -0.42, "atom_that_it_replaces": 3.22, "nearest_neighbours": [{"element": "Si", "count": 2, "mean_charge": 2.88, "in_the_perfect_crystal": 3.22}, {"element": "N", "count": 4, "mean_charge": -2.27, "in_the_perfect_crystal": -2.41}]}}}, "second_code": {"method": "Our DFT code repeated the stable states in r²SCAN as single points on VASP's structures and spins, with its own PAW files and its own energies of the elements. It then searched each for a lower electronic state, with the spin free and the atoms held. The structures, the band edges, any change in a larger supercell and any hydrogen-like estimate are taken from the first calculation, so those aren't checked.", "levels_above_valence_band": {"(+1/0)": {"VASP_eV": 1.4, "dft_eV": 1.42, "difference_as_percent_of_the_gap": 0.4}, "(0/−1)": {"VASP_eV": 2.42, "dft_eV": 2.42, "difference_as_percent_of_the_gap": -0.1}, "(−1/−2)": {"VASP_eV": 3.56, "dft_eV": 3.52, "difference_as_percent_of_the_gap": -0.6}, "(−2/−4)": {"VASP_eV": 4.71, "dft_eV": 4.68, "difference_as_percent_of_the_gap": -0.4}, "(−4/−5)": {"VASP_eV": 5.52, "dft_eV": 5.5, "difference_as_percent_of_the_gap": -0.3}}, "formation_energy_from_the_elements_in_mid_gap": {"VASP_eV": 7.12, "dft_eV": 7.07, "difference_as_percent": -0.6}, "search_by_charge": {"+1": "It found no state more than 0.05 eV lower.", "0": "It found no state more than 0.05 eV lower.", "−1": "It found no state more than 0.05 eV lower.", "−2": "It found no state more than 0.05 eV lower.", "−4": "It found no state more than 0.05 eV lower.", "−5": "It found no state more than 0.05 eV lower."}}, "g0w0": {"method": "Our DFT code ran G₀W₀ from r²SCAN, without spin–orbit coupling, on the host's own cell, with a k-mesh of 5×2×2, and on the defect's closed shells, with the supercell's 84 sites and one k-point. A closed shell's quasiparticle gives the level with the atoms held, and our own code corrects that for the cell's size, taking its charge as a point. VASP's energy of the relaxation that follows is added where an electron leaves, and subtracted where one arrives. A level that takes several electrons at once is the mean of its steps. These levels weren't converged in the cell's size or checked against measurements, and a d or f level can depend strongly on the functional from which G₀W₀ starts.", "host's_gap_eV": 6.63, "levels": {"(+1/0)": {"r²SCAN's_level_as_percent_of_HSE06's_gap": 24, "G₀W₀'s_level_above_its_valence_band_eV": 1.5, "as_percent_of_its_gap": 23, "steps": [{"from_charge": 1, "to_charge": 0, "G₀W₀'s_level_with_the_atoms_held_eV": 2.12, "r²SCAN's_relaxation_energy_eV": 0.62, "change_in_a_larger_supercell_eV": 0.01}]}, "(−4/−5)": {"r²SCAN's_level_as_percent_of_HSE06's_gap": 96, "G₀W₀'s_level_above_its_valence_band_eV": 5.95, "as_percent_of_its_gap": 90, "steps": [{"from_charge": -5, "to_charge": -4, "G₀W₀'s_level_with_the_atoms_held_eV": 4.79, "r²SCAN's_relaxation_energy_eV": 1.11, "change_in_a_larger_supercell_eV": 0.05}]}}}}, "HSE06": {"method": {"name": "HSE06 supercell at one k-point, with the atoms relaxed from where r²SCAN left them after a search in PBEsol, and also from where the other hybrid did, and corrected for its size, with r²SCAN's changes of energy in a larger supercell of 168 atoms", "program": "Our DFT code, after the semilocal runs in VASP 6.6.1, with our own scripts for the search, the relaxations and the size correction", "known_error": "As it's run here, against 33 measured levels of 4d and 5d metals on a site (21 in Si or Ge), this method was 0.12 eV off on average, or 10% of the gap (32% at worst), and mostly too high, where guessing mid-gap is 26% off. Any that it didn't find in the gap (6) count as at its edge. That passed our mark. The tests of the method as it's run here weren't blind: the calculation, and our rules for which values count, were refined after results on those cases had been seen, though nothing was fitted to them."}, "values": {"host_band_gap_eV": 5.77, "stable_charges": [1, 0, -1, -2, -4, -5], "further_charges_may_be_stable": true, "transition_levels": [{"charges": "+1/0", "above_valence_band_eV": 1.12, "below_conduction_band_eV": 4.65}, {"charges": "0/-1", "above_valence_band_eV": 2.14, "below_conduction_band_eV": 3.63}, {"charges": "-1/-2", "above_valence_band_eV": 3.31, "below_conduction_band_eV": 2.45}, {"charges": "-2/-4", "above_valence_band_eV": 4.7, "below_conduction_band_eV": 1.07}, {"charges": "-4/-5", "above_valence_band_eV": 5.46, "below_conduction_band_eV": 0.3}], "capture_of_a_carrier": {"charge_before": -2, "captures": "hole", "zero_phonon_line_eV": 3.31, "relaxation_energy_eV": 0.75, "mean_phonon_energy_meV": 96, "huang_rhys_factor": 7.8, "classical_barrier_to_nonradiative_capture_eV": 2.19, "emission_peak_if_radiative_eV": 2.56, "emission_width_at_300_K_eV": 0.65}}}, "DD-RSH-CAM": {"method": {"name": "DD-RSH-CAM supercell at one k-point, with the atoms relaxed from where r²SCAN left them after a search in PBEsol, and corrected for its size, with r²SCAN's changes of energy in a larger supercell of 168 atoms", "program": "Our DFT code, after the semilocal runs in VASP 6.6.1, with our own scripts for the search, the relaxations and the size correction", "known_error": "As it's run here, against 31 measured levels of 4d and 5d metals on a site (21 in Si or Ge), this method was 0.17 eV off on average, or 13% of the gap (32% at worst), and mostly too high, where guessing mid-gap is 25% off. Any that it didn't find in the gap (6) count as at its edge. That passed our mark. It gave no value for 2 more. The tests of the method as it's run here weren't blind: the calculation, and our rules for which values count, were refined after results on those cases had been seen, though nothing was fitted to them."}, "values": {"host_band_gap_eV": 6.87, "stable_charges": [1, 0, -1, -2, -4, -5], "transition_levels": [{"charges": "+1/0", "above_valence_band_eV": 1.54, "below_conduction_band_eV": 5.33}, {"charges": "0/-1", "above_valence_band_eV": 2.47, "below_conduction_band_eV": 4.41}, {"charges": "-1/-2", "above_valence_band_eV": 3.56, "below_conduction_band_eV": 3.31}, {"charges": "-2/-4", "above_valence_band_eV": 5.69, "below_conduction_band_eV": 1.18}, {"charges": "-4/-5", "above_valence_band_eV": 6.41, "below_conduction_band_eV": 0.47}], "capture_of_a_carrier": {"charge_before": -2, "captures": "hole", "zero_phonon_line_eV": 3.56, "relaxation_energy_eV": 0.82, "mean_phonon_energy_meV": 101, "huang_rhys_factor": 8.1, "classical_barrier_to_nonradiative_capture_eV": 2.27, "emission_peak_if_radiative_eV": 2.74, "emission_width_at_300_K_eV": 0.69}}}}, "agreement": "The functionals r²SCAN, HSE06 and DD-RSH-CAM agree that this defect can turn positive (a donor level) or negative (an acceptor level), and that it is stable at a charge of +1, 0, −1, −2, −4 and −5. A level counts here however deep it is, and needn't dope the crystal. Further charges may be stable in r²SCAN and HSE06. Of the levels that can be compared, (−1/−2) differs most: r²SCAN, HSE06 and DD-RSH-CAM put it 62%, 57% and 52% of the way up their gaps, and differ by 10% of the gap. These results aren't independent: the hybrids start from r²SCAN's structures and spins, or from each other's, and try no other charge, and r²SCAN takes HSE06's band edges.", "formation_energy_from_the_elements_in_mid_gap": {"about": "The guest comes from its element at 0 K, and any atom that it replaces returns to its own, so no compound limits their chemical potentials. The Fermi level is in the middle of HSE06's gap, and each method has its own lowest charge there. The elements have r²SCAN's structures and magnetic orders in each method, but for weak moments and moves worth under 0.05 eV, and any change that r²SCAN found in a larger supercell is added in each. Unless it's noted otherwise, the r²SCAN and rev-vdW-DF2 values are VASP's, shifted by our DFT code's difference from it on single points in r²SCAN. The HSE06 value comes from the same code and supercells as its levels, with no dispersion forces. The rev-vdW-DF2 value comes from single points in VASP on r²SCAN's structures and spins, at each charge within 0.5 eV of the lowest in r²SCAN. HSE06's and rev-vdW-DF2's formation energies haven't been checked against measurements. HSE06's value rests on elemental Rh, and a hybrid is poorly suited to a metal with partly filled d bands.", "r²SCAN": {"program": "VASP, shifted towards our DFT code", "charge": -1, "energy_eV": 7.07}, "HSE06": {"program": "our DFT code", "charge": -1, "energy_eV": 6.59, "by_charge_with_fermi_level_at_valence_band_top_eV": {"+1": 6.22, "0": 7.34, "−1": 9.48, "−2": 12.79, "−4": 22.18, "−5": 27.65}}, "rev-vdW-DF2": {"program": "VASP, shifted towards our DFT code", "charge": -1, "energy_eV": 7.01}, "agreement": {"on_the_sign": "they agree", "spread_eV": 0.48, "spread_as_percent_of_the_mean_size": 7}}, "explaining_quantities": {"about": "These are for the first supercell, and the charges that came out stable, except those whose energy is only an estimate. Each functional relaxes from the last one's structure, and stops once it's predicted to gain under 8 meV more (16 in r²SCAN, after its first step), so distances may be a few hundredths of an Å off its own minimum, or still the last one's. One k-point can split bonds that should be equal, by as much as 6% for a soft centre in a narrow gap, and so a splitting of that size doesn't show a real distortion. A guest's move off its site may be false too. Orbitals are Kohn–Sham ones at the supercell's one k-point, which misses the band edges, and count from that functional's own valence-band top with no correction for the cell's charge, so they aren't transition levels. The nearest atoms needn't all be bonded.", "host_band_edges_on_r²SCAN's_structure_with_the_mean_potentials_aligned": {"r²SCAN": {"valence_band_top_eV": 0.0, "conduction_band_bottom_eV": 4.98}, "HSE06": {"valence_band_top_eV": -0.69, "conduction_band_bottom_eV": 5.08}}, "host_static_permittivity_in_r²SCAN_principal_values": [7.8, 7.8, 7.8], "r²SCAN": {"moments_and_shares": "within VASP's atomic spheres", "nearest_atoms_of_the_replaced_atom_Å": {"N": [1.73, 1.73, 1.74, 1.74]}, "by_charge": {"+1": {"nearest_atoms_Å": {"N": [1.82, 1.92, 1.92, 1.97]}, "guest_off_its_site_Å": 0.25, "largest_move_of_a_host_atom_Å": 0.24, "the_cell's_moment_μB": 0, "highest_filled_orbital": {"eV": -0.19, "percent_on_the_guest": 24}, "lowest_empty_orbital": {"eV": 1.01, "percent_on_the_guest": 56}}, "0": {"nearest_atoms_Å": {"N": [1.86, 1.97, 1.97, 2.03]}, "guest_off_its_site_Å": 0.32, "largest_move_of_a_host_atom_Å": 0.32, "the_cell's_moment_μB": 1, "moment_on_the_guest_μB": 0.57, "highest_filled_orbital": {"eV": 0.83, "percent_on_the_guest": 54}, "lowest_empty_orbital": {"eV": 1.62, "percent_on_the_guest": 60}}, "-1": {"nearest_atoms_Å": {"N": [1.93, 2.01, 2.03, 2.06]}, "guest_off_its_site_Å": 0.3, "largest_move_of_a_host_atom_Å": 0.39, "the_cell's_moment_μB": 2, "moment_on_the_guest_μB": 1.23, "highest_filled_orbital": {"eV": 1.45, "percent_on_the_guest": 59}, "lowest_empty_orbital": {"eV": 2.52, "percent_on_the_guest": 66}}, "-2": {"nearest_atoms_Å": {"N": [2.0, 2.05, 2.05, 2.12]}, "guest_off_its_site_Å": 0.23, "largest_move_of_a_host_atom_Å": 0.36, "the_cell's_moment_μB": 3, "moment_on_the_guest_μB": 2.04, "highest_filled_orbital": {"eV": 2.11, "percent_on_the_guest": 65}, "lowest_empty_orbital": {"eV": 3.44, "percent_on_the_guest": 77}}, "-4": {"nearest_atoms_Å": {"N": [2.06, 2.08, 2.25, 2.3], "Si": [2.25, 2.46]}, "guest_off_its_site_Å": 0.71, "largest_move_of_a_host_atom_Å": 1.12, "the_cell's_moment_μB": 1, "moment_on_the_guest_μB": 0.63, "highest_filled_orbital": {"eV": 1.94, "percent_on_the_guest": 61}, "lowest_empty_orbital": {"eV": 3.35, "percent_on_the_guest": 76}}, "-5": {"nearest_atoms_Å": {"N": [2.04, 2.06, 2.33, 2.35], "Si": [2.29, 2.32]}, "guest_off_its_site_Å": 0.76, "largest_move_of_a_host_atom_Å": 1.32, "the_cell's_moment_μB": 0, "highest_filled_orbital": {"eV": 2.4, "percent_on_the_guest": 78}, "lowest_empty_orbital": {"eV": 5.37, "percent_on_the_guest": 14}}}}, "HSE06": {"moments_and_shares": "Hirshfeld's and Voronoi's, in our DFT code", "nearest_atoms_of_the_replaced_atom_Å": {"N": [1.73, 1.73, 1.74, 1.74]}, "by_charge": {"+1": {"nearest_atoms_Å": {"N": [1.8, 1.89, 1.9, 1.93]}, "guest_off_its_site_Å": 0.23, "largest_move_of_a_host_atom_Å": 0.2, "the_cell's_moment_μB": 0, "highest_filled_orbital": {"eV": -0.25, "percent_on_the_guest": 9}, "lowest_empty_orbital": {"eV": 2.03, "percent_on_the_guest": 42}}, "0": {"nearest_atoms_Å": {"N": [1.84, 1.95, 1.95, 2.0]}, "guest_off_its_site_Å": 0.32, "largest_move_of_a_host_atom_Å": 0.3, "the_cell's_moment_μB": 1, "moment_on_the_guest_μB": 0.56, "highest_filled_orbital": {"eV": 0.69, "percent_on_the_guest": 35}, "lowest_empty_orbital": {"eV": 2.65, "percent_on_the_guest": 43}}, "-1": {"nearest_atoms_Å": {"N": [1.91, 1.99, 2.0, 2.04]}, "guest_off_its_site_Å": 0.28, "largest_move_of_a_host_atom_Å": 0.36, "the_cell's_moment_μB": 2, "moment_on_the_guest_μB": 1.23, "highest_filled_orbital": {"eV": 1.3, "percent_on_the_guest": 39}, "lowest_empty_orbital": {"eV": 3.63, "percent_on_the_guest": 49}}, "-2": {"nearest_atoms_Å": {"N": [1.99, 2.03, 2.03, 2.08]}, "guest_off_its_site_Å": 0.19, "largest_move_of_a_host_atom_Å": 0.34, "the_cell's_moment_μB": 3, "moment_on_the_guest_μB": 2.03, "highest_filled_orbital": {"eV": 2.0, "percent_on_the_guest": 45}, "lowest_empty_orbital": {"eV": 4.56, "percent_on_the_guest": 55}}, "-4": {"nearest_atoms_Å": {"N": [2.04, 2.07, 2.24, 2.28], "Si": [2.25, 2.53]}, "guest_off_its_site_Å": 0.68, "largest_move_of_a_host_atom_Å": 1.09, "the_cell's_moment_μB": 1, "moment_on_the_guest_μB": 0.69, "highest_filled_orbital": {"eV": 2.2, "percent_on_the_guest": 45}, "lowest_empty_orbital": {"eV": 4.69, "percent_on_the_guest": 55}}, "-5": {"nearest_atoms_Å": {"N": [2.02, 2.04, 2.32, 2.34], "Si": [2.29, 2.32]}, "guest_off_its_site_Å": 0.74, "largest_move_of_a_host_atom_Å": 1.3, "the_cell's_moment_μB": 0, "highest_filled_orbital": {"eV": 2.31, "percent_on_the_guest": 35}, "lowest_empty_orbital": {"eV": 6.17, "percent_on_the_guest": 2}}}}, "DD-RSH-CAM": {"moments_and_shares": "Hirshfeld's and Voronoi's, in our DFT code", "nearest_atoms_of_the_replaced_atom_Å": {"N": [1.73, 1.74, 1.74, 1.74]}, "by_charge": {"+1": {"nearest_atoms_Å": {"N": [1.79, 1.89, 1.89, 1.92]}, "guest_off_its_site_Å": 0.21, "largest_move_of_a_host_atom_Å": 0.19, "the_cell's_moment_μB": 0, "highest_filled_orbital": {"eV": -0.29, "percent_on_the_guest": 5}, "lowest_empty_orbital": {"eV": 3.17, "percent_on_the_guest": 41}}, "0": {"nearest_atoms_Å": {"N": [1.84, 1.94, 1.95, 1.99]}, "guest_off_its_site_Å": 0.3, "largest_move_of_a_host_atom_Å": 0.29, "the_cell's_moment_μB": 1, "moment_on_the_guest_μB": 0.6, "highest_filled_orbital": {"eV": 0.49, "percent_on_the_guest": 29}, "lowest_empty_orbital": {"eV": 3.73, "percent_on_the_guest": 43}}, "-1": {"nearest_atoms_Å": {"N": [1.91, 1.98, 1.99, 2.05]}, "guest_off_its_site_Å": 0.24, "largest_move_of_a_host_atom_Å": 0.34, "the_cell's_moment_μB": 2, "moment_on_the_guest_μB": 1.34, "highest_filled_orbital": {"eV": 0.98, "percent_on_the_guest": 34}, "lowest_empty_orbital": {"eV": 4.63, "percent_on_the_guest": 49}}, "-2": {"nearest_atoms_Å": {"N": [2.01, 2.05, 2.05, 2.07]}, "guest_off_its_site_Å": 0.13, "largest_move_of_a_host_atom_Å": 0.35, "the_cell's_moment_μB": 3, "moment_on_the_guest_μB": 2.18, "highest_filled_orbital": {"eV": 1.57, "percent_on_the_guest": 38}, "lowest_empty_orbital": {"eV": 6.0, "percent_on_the_guest": 55}}, "-4": {"nearest_atoms_Å": {"N": [2.04, 2.08, 2.27, 2.3], "Si": [2.23]}, "guest_off_its_site_Å": 0.65, "largest_move_of_a_host_atom_Å": 1.05, "the_cell's_moment_μB": 1, "moment_on_the_guest_μB": 0.78, "highest_filled_orbital": {"eV": 2.37, "percent_on_the_guest": 44}, "lowest_empty_orbital": {"eV": 6.31, "percent_on_the_guest": 49}}, "-5": {"nearest_atoms_Å": {"N": [2.01, 2.05, 2.34, 2.36], "Si": [2.29, 2.32]}, "guest_off_its_site_Å": 0.74, "largest_move_of_a_host_atom_Å": 1.27, "the_cell's_moment_μB": 0, "highest_filled_orbital": {"eV": 2.6, "percent_on_the_guest": 33}, "lowest_empty_orbital": {"eV": 7.28, "percent_on_the_guest": 1}}}}}, "structure": {"host": {"relaxed_in": "r²SCAN", "relaxed_by": "our DFT code", "cell": {"a": 7.606, "c": 2.906}, "sites": [["Si", "6h", 0.1754, 0.406, 0.25], ["N", "2c", "1/3", "2/3", 0.25], ["N", "6h", 0.3303, 0.2991, 0.25]], "starting_structure": "a measured one from the Crystallography Open Database"}, "defect_in_r²SCAN": {"supercell_vectors_Å": [[3.803, -6.587, 5.812], [-7.606, 0.0, 5.812], [-3.803, -6.587, -5.812]], "the_16_nearest_atoms_from_the_guest_by_charge_Å": {"+1": [["N", 0.42, 1.78, -0.01], ["N", -0.63, -0.83, 1.61], ["N", -0.64, -0.81, -1.62], ["N", 1.79, -0.82, 0.0], ["N", -2.26, 1.44, 0.0], ["Si", -1.06, 2.71, 0.0], ["Si", 0.2, -0.19, 2.97], ["Si", 0.21, -0.17, -2.97], ["Si", -2.09, -1.74, 1.47], ["Si", -2.1, -1.74, -1.48], ["Si", 2.1, 2.3, -0.01], ["Si", 2.6, -1.31, 1.47], ["Si", 2.59, -1.31, -1.48], ["N", 0.38, 1.53, 2.87], ["N", 0.4, 1.55, -2.89], ["N", -2.03, -2.65, -0.01]], "0": [["N", 0.51, 1.79, -0.03], ["N", -0.61, -0.95, -1.62], ["N", -0.6, -0.99, 1.6], ["N", 1.84, -0.84, -0.01], ["N", -2.2, 1.37, -0.01], ["Si", -0.98, 2.64, -0.01], ["Si", 0.21, -0.3, 2.93], ["Si", 0.23, -0.26, -2.94], ["Si", 2.15, 2.26, -0.02], ["Si", -2.05, -1.84, 1.47], ["Si", -2.05, -1.83, -1.48], ["N", 0.41, 1.43, 2.85], ["N", 0.44, 1.48, -2.89], ["Si", 2.62, -1.36, 1.44], ["Si", 2.62, -1.36, -1.46], ["N", -2.04, -2.75, -0.01]], "-1": [["N", 0.53, 1.86, -0.11], ["N", -0.6, -0.97, 1.65], ["N", 1.86, -0.82, -0.04], ["N", -0.65, -0.84, -1.76], ["N", -2.18, 1.42, -0.05], ["Si", -0.93, 2.67, -0.06], ["Si", 0.23, -0.25, 2.9], ["Si", 0.23, -0.19, -3.0], ["Si", -2.03, -1.79, 1.44], ["Si", -2.02, -1.76, -1.55], ["Si", 2.14, 2.3, -0.07], ["N", 0.42, 1.48, 2.83], ["Si", 2.63, -1.3, 1.4], ["Si", 2.62, -1.31, -1.5], ["N", -2.01, -2.68, -0.06], ["N", 0.45, 1.54, -2.97]], "-2": [["N", 0.44, 1.95, 0.03], ["N", -0.72, -0.79, -1.74], ["N", -0.7, -0.83, 1.74], ["N", 1.94, -0.86, 0.0], ["N", -2.4, 1.65, 0.0], ["Si", -1.02, 2.73, 0.01], ["Si", 0.2, -0.15, -2.94], ["Si", 0.19, -0.18, 2.95], ["Si", -2.07, -1.68, 1.49], ["Si", -2.08, -1.68, -1.5], ["Si", 2.03, 2.36, 0.0], ["Si", 2.63, -1.27, 1.44], ["Si", 2.63, -1.27, -1.44], ["N", 0.4, 1.59, -2.89], ["N", -2.07, -2.6, -0.01], ["N", 0.37, 1.56, 2.93]], "-4": [["N", 1.96, -0.28, -0.58], ["N", -1.46, 0.52, 1.39], ["Si", 0.14, 0.45, 2.2], ["N", 0.34, 2.18, -0.45], ["N", -0.78, -0.08, -2.16], ["Si", -2.07, -1.01, 0.87], ["Si", 2.57, -0.7, 0.92], ["N", -2.12, -2.07, -0.59], ["N", 1.84, -0.21, 2.42], ["Si", -2.07, -1.08, -2.04], ["N", 0.36, 2.18, 2.45], ["Si", -1.0, 3.15, -0.52], ["N", -2.47, 2.24, -0.56], ["Si", 1.88, 2.76, -0.52], ["Si", 2.63, -0.71, -2.02], ["Si", 0.13, 0.42, -3.42]], "-5": [["N", 0.73, -1.9, -0.02], ["N", -0.51, 1.99, 0.04], ["Si", 1.51, -1.04, 1.37], ["Si", 1.52, -1.06, -1.41], ["N", -1.69, -0.32, 1.57], ["N", -1.7, -0.32, -1.59], ["Si", 1.06, 2.45, -0.01], ["Si", -0.74, 0.1, -2.86], ["Si", -0.76, 0.1, 2.86], ["N", 0.81, -0.63, 2.98], ["N", 0.78, -0.7, -3.0], ["N", 1.98, 2.19, 1.47], ["N", 1.98, 2.19, -1.49], ["Si", -1.91, 2.84, 0.02], ["N", -0.47, 1.81, -2.87], ["N", -0.52, 1.84, 2.93]]}}}, "notes": {"on all the methods": ["Charges from +3 to −5 were calculated, in a supercell of 84 atoms whose images lie 9.6 Å apart. There, at one mean-value k-point, away from Γ, VASP relaxed 131 defect structures with PBEsol, and then, with r²SCAN, the best at each charge that the defect held. A relaxation stops, often at its first step in the second functional, once it is predicted to gain under 4 meV more in the first or 8 meV in the second (16 after its first step), and that gain is counted. One that runs out of steps may have up to 50 meV left. The size correction (after Kumagai and Oba) uses a static permittivity of 7.7 to 7.8 by axis. Of the structures in PBEsol, 64 began from random distortions, at charges of +2, +1, 0, −1, −2, −3, −4 and −5. Where PBEsol left other forms near the best there, the lowest few were relaxed in r²SCAN too. Last, 14 in PBEsol began from the best structure of a nearby charge. That stage found no clearly lower state that is counted. Since the first supercell's size can decide between close structures, one more of them, at a charge of −5, was relaxed in r²SCAN in a larger one too. No clearly lower state came of that.", "Only the nearest neighbours are listed, so longer bonds may be left out.", "Every value leaves out spin–orbit coupling, which in r²SCAN hardly changes the host's gap.", "The host was relaxed with its symmetry kept. On a coarser k-mesh that both codes took, VASP's gap with the supercell's PAW files differs from our DFT code's in HSE06 by −0.003 eV (−0.1%), and in DD-RSH-CAM by +0.005 eV (+0.1%).", "DD-RSH-CAM's share of exact exchange comes from the electronic permittivity in r²SCAN, and wasn't made self-consistent. Fitted to the screening in the random-phase approximation on r²SCAN's bands, its inverse range is 1.46 Å⁻¹.", "The search can still miss a lower structure. In 91 settled defects of a random sample, twelve further random starting structures at each charge that they held lowered the least energy at some Fermi level by over 0.1 eV in 11, in r²SCAN's first supercell. The median of those falls was 0.4 eV (17% of the gap), and the largest 1.9 eV. Counting unstable charges too, 27 of 424 states fell by over 0.1 eV. This record's values include no such further random structures.", "To scale any error here, 0.1 eV is 1.7% of this crystal's gap in HSE06. The tests and other runs of ours that the methods' notes cite mostly used earlier builds of the programs."], "on r²SCAN": ["Aligned by the mean electrostatic potential, HSE06's valence-band top lies 0.69 eV below r²SCAN's, and its conduction-band bottom 0.10 eV above r²SCAN's, whose gap is 4.98 eV with the supercell's settings. Unless it is said below, a deep level stays put while those edges move, so its depth changes by that edge's shift.", "With r²SCAN, VASP also relaxed the states that are stable or nearly so in a larger supercell, of 168 atoms whose images lie 13.2 Å apart, and corrected them likewise. That changed their energies by −0.01 eV at +1, 0.00 eV at 0, −0.01 eV at −1, −0.02 eV at −2, +0.06 eV at −3, +0.07 eV at −4 and +0.12 eV at −5. One more state was run in that cell, but at a charge of +2, a carrier that was held in the first cell didn't stay localised there by our test, which can be too strict, so its energy is less sure. The results include those changes, while the structures and the relaxation that follows a capture are the first cell's. Any other charge takes the change of the nearest one that was repeated. Counting from the valence-band top, the first cell alone gave (+1/0) at 1.38 eV; (0/−1) at 2.43 eV; (−1/−2) at 3.57 eV; (−2/−4) at 4.66 eV; (−4/−5) at 5.47 eV.", "The level (−2/−4) takes more than one electron at once, but there the charge −3 lies 0.06 eV higher, so near that a negative U isn't shown.", "At a charge of −1, with two unpaired electrons and 73% of the atoms' spin on one Rh, it has 4 N at 1.93 to 2.06 Å, where Si had 4 N at 1.73 Å, and lies 0.3 Å off the site. At a charge of −2, with three unpaired electrons and 79% of the atoms' spin on one Rh, it has 4 N at 2.00 to 2.12 Å, where Si had 4 N at 1.73 Å. At a charge of 0, with one unpaired electron and 66% of the atoms' spin on one Rh, it has 4 N at 1.86 to 2.03 Å, where Si had 4 N at 1.73 Å, and lies 0.3 Å off the site. At a charge of +1, it has 4 N at 1.82 to 1.97 Å, where Si had 4 N at 1.73 Å. At a charge of −4, with one unpaired electron and 77% of the atoms' spin on one Rh, it has 4 N at 2.06 to 2.30 Å and 2 Si at 2.25 to 2.46 Å, where Si had 4 N at 1.73 Å, and lies 0.7 Å off the site, and one N atom has moved 1.1 Å away from the defect's site.", "At a charge of 0 the defect can capture an electron from the conduction-band bottom, which frees 3.34 eV. The atoms then move, by 1.1 amu^½ Å in mass-weighted distance, and give 0.64 eV to phonons, so the emission peaks at 2.70 eV. Of that relaxation, 0.23 eV is the correction for the cell's size, mostly for the ions' polarisation beyond it. The motion and its forces are only those within the cell. By the forces that set off that motion, the phonons' mean energy is 102 meV, and so the Huang–Rhys factor is 6.3. That makes the band 0.60 eV wide at half its height in the cold, and 0.61 eV at 300 K. The two states' parabolas cross 2.9 eV up, which is the classical barrier to capture without light. Any error in HSE06's gap passes into these energies. Stiff modes rule the phonons' mean energy, so the Huang–Rhys factor is a lower bound. This isn't the light of a transition within Rh's own d or f shells, which wasn't calculated. The electron is taken from its band's edge, though by this method it first traps itself in this crystal, by perhaps 0.28 eV, which would lower the zero-phonon line by as much. In our tests of an earlier version of this method in GaN, emission peaks were 0.15 to 0.9 eV too low, or 4 to 26% of its gap.", "Where Rh has a partly filled d or f shell, its levels are less sure, since r²SCAN misplaces such a shell. That near the conduction-band bottom, and at so high a charge, (−4/−5) may not lie in the gap at all, given the error of the correction for the cell's size. At a charge of −5 the correction for the cell's size is 5.5 eV. It takes the charge as a point, and hasn't been tested here at so high a charge, so what rests on that state is less sure than usual.", "With the Fermi level at the valence-band top, the formation energy is 6.82 eV at a charge of +3. By these runs that charge is never stable, and in a larger cell the defect may not keep it.", "N₂ is taken as no richer than at 1000 K and 1 bar, and all else is at 0 K. With the Fermi level less than 0.35 eV below the conduction-band bottom its energy is below zero, so it would form until it had pushed the Fermi level back.", "The size correction reaches 5.5 eV in the first supercell, so the energy at a charge of −3, −4 and −5 is less sure. By this method, the last electron at a charge of −5 is bound hardly more deeply, if at all, than one that traps itself in the perfect crystal, which gains perhaps 0.28 eV with its self-interaction avoided. So it may belong or pass to the host, and that charge may not be stable. Its structure at a charge of −5 isn't described here, and may differ by bonds that are broken or made. HSE06 often makes so wide a gap too narrow, by a few tenths of an eV or, in the widest, by over 2 eV, so levels may lie further from one edge or both than is given, and one just inside the true gap may be missed. The edges' error also passes into the formation energies of charged states, and of those with a shallow or localised carrier.", "The chemical potentials rest on energies at 0 K in r²SCAN, by our DFT code, of the elements, the host and any competing phases, each relaxed within its symmetry and searched for lower magnetic states in small cells. Those phases were picked from lists of known and predicted crystals by earlier calculations and learned potentials' estimates, so one may have been missed. Unmeasured cells that seem to be only the host with a little of the guest weren't counted.", "The potentials depend on a compound of which our lists have no measured structure. If it isn't really so stable, the defect would usually cost less."], "on HSE06": ["Our DFT code then relaxed the perfect cell and 14 of the defect's structures in HSE06, on the same lattice. The perfect cell's atoms hardly moved. The valence-band top and the gap of 5.77 eV are HSE06's by our DFT code for the crystal's own cell, whose atoms were relaxed likewise, but on a k-mesh and with its symmetry kept. That hardly changed the gap.", "At each structure's end our DFT code searched for a lower electronic state, with the net spin free. The atoms were held in that search, so it can miss a state that is lower only once they have moved. At a charge of +3 it found a state 0.18 eV lower, with a net moment of 0.0 μB, which isn't counted, since a carrier is in a band or a wide orbital there, which gains too much by exchange with itself in so small a cell.", "At a charge of +3 the defect was also relaxed from the structure and spin that it has in DD-RSH-CAM, which gave no clearly lower state that it holds tightly. At a charge of −3 the defect was also relaxed from the structure and spin that it has in DD-RSH-CAM, which gave no clearly lower state that it holds tightly.", "With r²SCAN, VASP also relaxed the states that are stable or nearly so in a larger supercell, of 168 atoms whose images lie 13.2 Å apart, and corrected them likewise. That changed their energies by −0.01 eV at +1, 0.00 eV at 0, −0.01 eV at −1, −0.02 eV at −2, +0.06 eV at −3, +0.07 eV at −4 and +0.12 eV at −5. One more state was run in that cell, but at a charge of +2, a carrier that was held in the first cell didn't stay localised there by our test, which can be too strict, so its energy is less sure. HSE06 wasn't run in that cell, and its energies at those charges are given the same changes. Any other charge takes the change of the nearest one that was repeated.", "As the Fermi level rises through the gap, the defect's charge goes from +1 to 0, then −1, then −2, then −4, then −5. (+1/0) lies 1.12 eV above the valence-band top and 4.65 eV below the conduction-band bottom. (0/−1) lies 2.14 eV above the valence-band top and 3.63 eV below the conduction-band bottom. (−1/−2) lies 3.31 eV above the valence-band top and 2.45 eV below the conduction-band bottom. (−2/−4) lies 4.70 eV above the valence-band top and 1.07 eV below the conduction-band bottom. It takes more than one electron at once, but there the charge −3 lies 0.03 eV higher, so near that a negative U isn't shown. (−4/−5) lies 5.46 eV above the valence-band top and 0.30 eV below the conduction-band bottom.", "Counting from the valence-band top, the study from r²SCAN's energies, in the same gap, has (+1/0) at 1.40 eV; (0/−1) at 2.42 eV; (−1/−2) at 3.56 eV; (−2/−4) at 4.70 eV; (−4/−5) at 5.52 eV.", "At a charge of −1, with two unpaired electrons and 62% of the atoms' spin on one Rh, it has 4 N at 1.91 to 2.04 Å, where Si had 4 N at 1.73 Å, and lies 0.3 Å off the site. At a charge of 0, with one unpaired electron and 56% of the atoms' spin on one Rh, it has 4 N at 1.84 to 2.00 Å, where Si had 4 N at 1.73 Å, and lies 0.3 Å off the site. At a charge of −2, with three unpaired electrons and 68% of the atoms' spin on one Rh, it has 4 N at 1.99 to 2.08 Å, where Si had 4 N at 1.73 Å. At a charge of +1, it has 4 N at 1.80 to 1.93 Å, where Si had 4 N at 1.73 Å. At a charge of −4, with one unpaired electron and 69% of the atoms' spin on one Rh, it has 4 N at 2.04 to 2.28 Å and 1 Si at 2.25 Å, where Si had 4 N at 1.73 Å, and lies 0.7 Å off the site, and one N atom has moved 1.1 Å away from the defect's site.", "The defect's own relaxation in HSE06 gained 0.08 eV at +3, 0.11 eV at +2, 0.05 eV at +1, 0.04 eV at 0, 0.03 eV at −1, 0.03 eV at −2, 0.03 eV at −3, 0.04 eV at −4 and 0.02 eV at −5.", "At a charge of −2 the defect can capture a hole from the valence-band top, which frees 3.31 eV. The atoms then move, by 1.9 amu^½ Å in mass-weighted distance, and give 0.75 eV to phonons, so the emission peaks at 2.56 eV. Of that relaxation, 0.23 eV is the correction for the cell's size, mostly for the ions' polarisation beyond it. The motion and its forces are only those within the cell. By the forces that set off that motion, the phonons' mean energy is 96 meV, and so the Huang–Rhys factor is 7.8. That makes the band 0.63 eV wide at half its height in the cold, and 0.65 eV at 300 K. The two states' parabolas cross 2.2 eV up, which is the classical barrier to capture without light. Any error in HSE06's gap passes into these energies. Stiff modes rule the phonons' mean energy, so the Huang–Rhys factor is a lower bound. This isn't the light of a transition within Rh's own d or f shells, which wasn't calculated. This hybrid's light, as it's calculated here, wasn't checked against measurement.", "Where Rh has a partly filled d or f shell, its levels are less sure, since its starting structures and spins come from semilocal functionals, and a hybrid too can misplace such a shell. At a charge of −5 the correction for the cell's size is 5.6 eV. It takes the charge as a point, and hasn't been tested here at so high a charge, so what rests on that state is less sure than usual.", "In the study in r²SCAN, the last electron at a charge of −5 is bound hardly more deeply, if at all, than one that traps itself in the perfect crystal, which gains perhaps 0.28 eV with its self-interaction avoided. So it may belong or pass to the host, and that charge may not be stable. HSE06 often makes so wide a gap too narrow, by a few tenths of an eV or, in the widest, by over 2 eV, so levels may lie further from one edge or both than is given, and one just inside the true gap may be missed."], "on DD-RSH-CAM": ["Our DFT code then relaxed the perfect cell and twelve of the defect's structures in DD-RSH-CAM, on the same lattice. The perfect cell's atoms moved by up to 0.01 Å, which gained 0.00 eV, and the defect's structures were given the same moves beforehand. The valence-band top and the gap of 6.87 eV are DD-RSH-CAM's by our DFT code for the crystal's own cell, whose atoms were relaxed likewise, but on a k-mesh and with its symmetry kept. That hardly changed the gap. DD-RSH-CAM's share of exact exchange falls from 100% at short range to 25% at long range, which is the inverse of the crystal's electronic permittivity, and is half way between at 0.3 Å.", "At each structure's end our DFT code searched for a lower electronic state, with the net spin free. The atoms were held in that search, so it can miss a state that is lower only once they have moved. At a charge of +3 the state that counts is that search's, with opposed moments and no net spin, and lies 0.79 eV below the state with no net spin from which the search began, which is part of its gain on relaxing.", "With r²SCAN, VASP also relaxed the states that are stable or nearly so in a larger supercell, of 168 atoms whose images lie 13.2 Å apart, and corrected them likewise. That changed their energies by −0.01 eV at +1, 0.00 eV at 0, −0.01 eV at −1, −0.02 eV at −2, +0.06 eV at −3, +0.07 eV at −4 and +0.12 eV at −5. One more state was run in that cell, but at a charge of +2, a carrier that was held in the first cell didn't stay localised there by our test, which can be too strict, so its energy is less sure. DD-RSH-CAM wasn't run in that cell, and its energies at those charges are given the same changes. Any other charge takes the change of the nearest one that was repeated.", "As the Fermi level rises through the gap, the defect's charge goes from +1 to 0, then −1, then −2, then −4, then −5. (+1/0) lies 1.54 eV above the valence-band top and 5.33 eV below the conduction-band bottom. (0/−1) lies 2.47 eV above the valence-band top and 4.41 eV below the conduction-band bottom. (−1/−2) lies 3.56 eV above the valence-band top and 3.31 eV below the conduction-band bottom. (−2/−4) lies 5.69 eV above the valence-band top and 1.18 eV below the conduction-band bottom. It takes more than one electron at once (negative U), and there the charge −3 lies 0.15 eV higher. (−4/−5) lies 6.41 eV above the valence-band top and 0.47 eV below the conduction-band bottom.", "Counting from the valence-band top, the study from r²SCAN's energies, in HSE06's gap of 5.8 eV, has (+1/0) at 1.40 eV; (0/−1) at 2.42 eV; (−1/−2) at 3.56 eV; (−2/−4) at 4.70 eV; (−4/−5) at 5.52 eV. That puts (+1/0) 4.37 eV, (0/−1) 3.34 eV, (−1/−2) 2.21 eV, (−2/−4) 1.06 eV and (−4/−5) 0.25 eV below HSE06's conduction-band bottom.", "At a charge of −1, with two unpaired electrons and 67% of the atoms' spin on one Rh, it has 4 N at 1.91 to 2.05 Å, where Si had 4 N at 1.73 Å. At a charge of 0, with one unpaired electron and 60% of the atoms' spin on one Rh, it has 4 N at 1.84 to 1.99 Å, where Si had 4 N at 1.73 Å, and lies 0.3 Å off the site. At a charge of −2, with three unpaired electrons and 73% of the atoms' spin on one Rh, it has 4 N at 2.01 to 2.07 Å, where Si had 4 N at 1.73 Å. At a charge of +1, it has 4 N at 1.79 to 1.92 Å, where Si had 4 N at 1.73 Å. At a charge of −4, with one unpaired electron and 76% of the atoms' spin on one Rh, it has 4 N at 2.04 to 2.30 Å and 1 Si at 2.23 Å, where Si had 4 N at 1.73 Å, and lies 0.7 Å off the site, and one N atom has moved 1.0 Å away from the defect's site.", "The defect's own relaxation in DD-RSH-CAM gained 0.92 eV at +3, 0.19 eV at +2, 0.10 eV at +1, 0.06 eV at 0, 0.07 eV at −1, 0.06 eV at −2, 0.37 eV at −3, 0.14 eV at −4 and 0.07 eV at −5.", "At a charge of −2 the defect can capture a hole from the valence-band top, which frees 3.56 eV. The atoms then move, by 2.0 amu^½ Å in mass-weighted distance, and give 0.82 eV to phonons, so the emission peaks at 2.74 eV. Of that relaxation, 0.23 eV is the correction for the cell's size, mostly for the ions' polarisation beyond it. The motion and its forces are only those within the cell. By the forces that set off that motion, the phonons' mean energy is 101 meV, and so the Huang–Rhys factor is 8.1. That makes the band 0.68 eV wide at half its height in the cold, and 0.69 eV at 300 K. The two states' parabolas cross 2.3 eV up, which is the classical barrier to capture without light. Any error in DD-RSH-CAM's gap passes into these energies. Stiff modes rule the phonons' mean energy, so the Huang–Rhys factor is a lower bound. This isn't the light of a transition within Rh's own d or f shells, which wasn't calculated. This hybrid's light, as it's calculated here, wasn't checked against measurement.", "Where Rh has a partly filled d or f shell, its levels are less sure, since its starting structures and spins come from semilocal functionals, and a hybrid too can misplace such a shell. At a charge of −5 the correction for the cell's size is 5.7 eV. It takes the charge as a point, and hasn't been tested here at so high a charge, so what rests on that state is less sure than usual.", "In the study in r²SCAN, the last electron at a charge of −5 is bound hardly more deeply, if at all, than one that traps itself in the perfect crystal, which gains perhaps 0.28 eV with its self-interaction avoided. So it may belong or pass to the host, and that charge may not be stable."]}, "run_times": ["HSE06 single point, with a search for lower states, in our DFT code (84 atoms): 217 s on 8 vCPUs (AMD EPYC).", "HSE06 relaxation, with a search for lower states, in our DFT code (84 atoms): 79 s on 8 vCPUs (AMD EPYC).", "HSE06 band edges of the host in our DFT code (14 atoms): 9 s on 16 vCPUs (AMD EPYC).", "HSE06 relaxation of the host's own cell in our DFT code (14 atoms): 15 s on 8 vCPUs (AMD EPYC).", "HSE06 band edges of the host in our DFT code (14 atoms): 36 s on 8 vCPUs (Intel Xeon).", "HSE06 relaxation, with a search for lower states, in our DFT code, 9 runs (84 atoms): 16 to 41 s each on one H200.", "HSE06 relaxation, with a search for lower states, in our DFT code, 5 runs (84 atoms): 16 to 36 s each on one H100.", "DD-RSH-CAM single point, with a search for lower states, in our DFT code (84 atoms): 264 s on 8 vCPUs (AMD EPYC).", "DD-RSH-CAM relaxation, with a search for lower states, in our DFT code (84 atoms): 142 s on 8 vCPUs (AMD EPYC).", "DD-RSH-CAM band edges of the host in our DFT code (14 atoms): 12 s on 16 vCPUs (AMD EPYC).", "DD-RSH-CAM relaxation of the host's own cell in our DFT code (14 atoms): 55 s on 8 vCPUs (Intel Xeon).", "DD-RSH-CAM band edges of the host in our DFT code (14 atoms): 49 s on 8 vCPUs (Intel Xeon).", "DD-RSH-CAM relaxation, with a search for lower states, in our DFT code, 8 runs (84 atoms): 32 to 88 s each on one H200.", "DD-RSH-CAM relaxation, with a search for lower states, in our DFT code, 4 runs (84 atoms): 28 to 81 s each on one H100.", "HSE06 single point, with a search for lower states, in our DFT code (84 atoms): 23 s on one H200.", "DD-RSH-CAM single point, with a search for lower states, in our DFT code (84 atoms): 44 s on one H200.", "HSE06 single point of a reference in our DFT code, 2 runs (1 to 2 atoms): 13 to 35 s each on 8 vCPUs (AMD EPYC).", "r²SCAN single point, with a search for lower states, in our DFT code, 7 runs (84 atoms): 31 to 132 s each on 8 vCPUs (AMD EPYC, Intel Xeon).", "r²SCAN single point of a reference in our DFT code, 2 runs (1 to 2 atoms): 3 to 5 s each on 8 vCPUs (AMD EPYC, Intel Xeon).", "G₀W₀ of the host in our DFT code (14 atoms): 8 s on 16 vCPUs (AMD EPYC).", "G₀W₀ of a doped supercell in our DFT code, 2 runs (84 atoms): 56 to 57 s each on 16 vCPUs (AMD EPYC, Intel Xeon)."]}